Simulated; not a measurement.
{"formula": "Nb2RhS6", "space_group": "C2/m", "property": "optical response and colour of a metal", "method": {"name": "r²SCAN+rVV10", "program": "dft", "known_error": "In our tests on 21 metals, its reflectance near 633 nm missed the measured one by 4 percentage points in the median, but by 19 to 28 in copper, TiN and AuAl₂, and in an earlier test by 38 in VN."}, "notes": ["The spectrum is that of independent particles, without local fields or spin–orbit coupling. The free electrons' damping isn't calculated, but taken as 0.1 eV. The transitions between bands are smeared by 0.1 eV, and their lifetimes, which would smooth peaks and dips, are left out.", "A reflectance is a flat surface's at normal incidence, and the colour is that of its mirror reflection in daylight. They and ε are means over polarisations. The film is free-standing and has that mean ε, and the sunlight is AM1.5G. The sphere is far smaller than the wavelength, and a value for a range is a mean over photon energy.", "Local fields would change ε most for light polarised perpendicular to its layers.", "The lowest plasmon is taken as the first energy at which ε₁ rises through zero with an ε₂ under 2, or under 5 if that zero is sharp. The strongest peak of energy loss can lie far higher. Over 8 eV ε₁ often grazes zero, so the plasmon can be many eV wide, and another zero could have counted. Its energy hasn't been tested against measurement."], "values": {"unscreened_plasma_energy_of_free_electrons_eV": 2.38, "least_unscreened_plasma_energy_over_polarisations_eV": 0.37, "polarisation_of_plasmon_and_onset": "in the direction in which the crystal conducts best", "lowest_plasmon_eV": 8.34, "interband_onset_eV": null, "reflectance_percent": {"450 nm": 34, "550 nm": 35, "633 nm": 36, "650 nm": 35}, "permittivity_at_633_nm": {"ε1": 11, "ε2": 8.1}, "interband_ε2": {"0.5 eV": 9.5, "0.75 eV": 11, "1 eV": 5.8, "1.25 eV": 5.1, "1.5 eV": 5.5, "2 eV": 8.5, "3 eV": 9.5, "5 eV": 11}, "colour_CIELAB": {"L*": 66, "a*": 1, "b*": 1, "C*": 2}, "sunlight_absorbed_by_an_opaque_piece_percent": 64, "daylight_through_a_10_nm_film_percent": 41, "width_of_hyperbolic_range_eV": 0.22, "absorption_of_a_small_sphere_in_water_um2_per_um3": {"400 to 700 nm": 9.1, "700 to 1350 nm": 5.4}, "mean_interband_ε2_from_800_to_2500_nm": 7.5}, "structure": {"cell": {"a": 12.012, "b": 3.215, "c": 9.984, "beta": 116.4}, "sites": [["Rh", "2a", 0, 0, 0], ["Nb", "4i", 0.3168, 0, 0.7091], ["S", "4i", 0.0092, 0, 0.2364], ["S", "4i", 0.2148, 0, 0.1233], ["S", "4i", 0.3399, 0, 0.4605]], "relaxed_in": "r²SCAN+rVV10", "starting_structure": "a calculated one from the Alexandria database"}, "ground_state": {"method": "r²SCAN+rVV10", "program": "dft", "energy_above_hull_meV_per_atom": 57, "magnetic_order": "none"}, "notes_on_the_results": {"notes": ["The free electrons' plasma energy is 2.38 eV (3.9 along b, 1.3 at 38° from c and 0.4 at 12° from a). The plasmon is given for light polarised in the direction in which the crystal conducts best. That polarisation's ε₁ first rises through zero at 1.22 eV, but with an ε₂ of 7.3 that is too damped to count as a plasmon. The lowest zero that is sharp, or has little loss, is the plasmon at 8.34 eV.", "Up to 8 eV, the mean ε₂ of the transitions between bands has local peaks of 14 at 0.6 eV and 12 at 4.1 eV. For light polarised in the direction in which the crystal conducts best, the ε₂ of the transitions between bands is already over 1 at 0.3 eV, the lowest energy that is looked at, so no onset is given. A clear window, in which it stays under 1 just above the plasmon, is looked for only where the plasmon lies under 5 eV.", "At 633 nm, depending on the polarisation, the reflectance runs from 33 to 41%, a contrast of 8 points.", "Between 0.5 and 5 eV, a small sphere of it in water absorbs with its most prominent peak at 1.08 eV, where its cross-section for each volume is 6.3 μm² per μm³ and ε is −2.5 + 7.5i for the polarisation that absorbs most. By 5 eV that cross-section has risen further, to 36. The sphere's plasmon needs ε₁ near −3.5 and a small ε₂.", "From 0.3 eV, the lowest energy that is looked at, to 0.52 eV the crystal is hyperbolic: ε₁ is negative for one polarisation and positive for another, and in both larger in size than ε₂. The loss matters least at 0.32 eV, where ε is −109 + 44i along b and 10 + 0.75i at 22° from a. Its upper end is set by the negative ε₁, and just beyond it ε is −26 + 26i along b."]}, "run_times": {"this_property": ["r²SCAN+rVV10 single point with independent-particle optics (9 atoms, 400 k-points, 106 bands, k·p interpolation between the k-points): 30 s on 16 vCPUs (AMD EPYC)."]}}